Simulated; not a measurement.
{"formula": "Ba2Au2In", "space_group": "C2/c", "property": "Mössbauer parameters", "of": {"nucleus": "197Au"}, "method": {"name": "r²SCAN", "program": "dft", "known_error": "Those of linear gold(I) were 11 to 38% too small, and those of square-planar gold(III) up to 1.9 mm/s off, most of all where the measured one is near zero."}, "notes": ["Spin–orbit coupling is left out, which can move the gradients at and beside Au and In. In our tests it moved some heavy elements' by next to nothing, and Bi's in Bi₂Se₃ by over half.", "The line was fitted to shifts from −1.47 to +2.45 mm/s, so one outside that range may be further off."], "values": {"sites": {"Au": {"isomer_shift_mm_per_s": null, "quadrupole_splitting_mm_per_s": 3.64, "Vzz_1e21_V_per_m2": 34.0, "asymmetry": 0.26, "Vzz_axis": "at 90° to its shortest bond (to Au)"}}}, "structure": {"cell": {"a": 11.301, "b": 6.335, "c": 8.859, "beta": 104.93}, "sites": [["Ba", "8f", 0.1486, 0.1473, 0.1464], ["Au", "8f", 0.1376, 0.363, 0.4939], ["In", "4e", 0, 0.641, 0.25]], "relaxed_in": "r²SCAN", "starting_structure": "a calculated one, made by putting other elements into a structure from the Materials Project or the Crystallography Open Database and relaxing it with the learned potential PET-OMat"}, "ground_state": {"method": "r²SCAN", "program": "dft", "energy_above_hull_meV_per_atom": 28, "magnetic_order": "none"}, "notes_on_the_results": {"notes": ["The parameters are for atoms at rest. Velocities are for the γ ray of 77.3 keV. The splitting has the sign of eQVzz, for the ground level's tabulated quadrupole moment Q of +547 mb (Stone, IAEA, INDC(NDS)-0833, 2021).", "At Au the isomer shift comes out as +5.61 mm/s.", "By Löwdin's projections in the DFT code, Au's d orbitals hold 9.69 electrons, and dxy + dx²−y² − (dxz + dyz)/2 − dz² is 0.00, with z along the axis of Vzz. These counts move charge from anions to cations, so they compare only between sites with like neighbours, and to about 0.03 electron. A positive imbalance makes Vzz more positive, but uneven p orbitals, which aren't counted, often outweigh it.", "The isomer shift is against a source in Pt, from the density at the nucleus by a straight line that is fitted to the measured shifts of 12 sites. It misses those by nearly a fifth of their range, so the shift isn't given as a value."]}, "run_times": {"this_property": ["r²SCAN single point with electric field gradients (10 atoms, 1,280 k-points): 39 s on 16 vCPUs (Intel Xeon).", "r²SCAN single point with electric field gradients on a coarser k-mesh as a check (10 atoms, 675 k-points): 2.4 min on 4 vCPUs (Intel Xeon).", "r²SCAN single point (10 atoms, 300 k-points): 15 s on 16 vCPUs (AMD EPYC).", "Together these used 24 vCPU-minutes."]}}